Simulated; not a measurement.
{"series": "Guests as interstitials at the coincidence interface of NiAl(110) with two sheets of graphene", "what_changes": "the guest", "about": "These values are gathered from the members' own records, and the series may have further members that aren't given here. A pair of members is compared in the methods that have both. The methods disagree on it if two put it in opposite orders, each by more than any stated margin, and it's otherwise too close to tell if one is within that margin. Signs are counted likewise. A percentage is null where the mean size is within the margin. Agreement between methods doesn't show that they're right.", "quantities": [{"quantity": "segregation energy, in eV: the guest's lowest form at the interface less its lowest in the bulk, so negative where it's bound", "methods_and_checks": ["r²SCAN+rVV10 relaxations, from a learned potential's search, with the other methods as single points on those structures, scaled to their own lattices. They're at 0 K, with one guest in a small periodic cell. A guest is kept to its named sort of site, in the bulk too, though it may prefer another. In our tests on 6 cases at interfaces, twice the area moved the lowest segregation energy by 0.04 eV on average (8% of the mean size, and at most 0.11 eV), and the change in the work of separation by 0.07 eV on average (8% of the mean size, and at most 0.18 eV). Harder searches on other potentials found a form over 0.05 eV lower, in the bulk or at the interface, in none of 20 random cases, and on the faces in 4 of 20. None of those tests had a compound wire or SiO2. An added guest in a conducting compound has many forms. Too few measurements could be compared to pass or fail our segregation energies at interfaces. Against the only one, a loosely measured enthalpy at Al's interface with Al₂O₃, r²SCAN bound the guest too weakly, by 57% of the measured size."], "members": [{"member": "H as an interstitial", "r²SCAN+rVV10": -1.21, "rev-vdW-DF2": -1.08, "RPBE+D4": -1.06}, {"member": "B as an interstitial", "r²SCAN+rVV10": -2.36, "rev-vdW-DF2": -2.04, "RPBE+D4": -1.94}, {"member": "C as an interstitial", "r²SCAN+rVV10": -2.17, "rev-vdW-DF2": -1.83, "RPBE+D4": -1.92}, {"member": "N as an interstitial", "r²SCAN+rVV10": -1.82, "rev-vdW-DF2": -1.54, "RPBE+D4": -1.63}, {"member": "O as an interstitial", "r²SCAN+rVV10": -2.62, "rev-vdW-DF2": -2.29, "RPBE+D4": -2.66}, {"member": "F as an interstitial", "r²SCAN+rVV10": -3.58, "rev-vdW-DF2": -3.25, "RPBE+D4": -3.89}], "agreement": {"margin": 0.05, "all methods": {"on_each_member's_sign": {"agree": 6, "disagree": 0}, "on_each_pair's_order": {"agree": 14, "disagree": 0, "too_close_to_tell": 1}}, "rev-vdW-DF2 against r²SCAN+rVV10": {"on_each_member's_sign": {"agree": 6, "disagree": 0}, "on_each_pair's_order": {"agree": 15, "disagree": 0}, "mean_difference": 0.288, "mean_absolute_difference_as_percent_of_the_mean_size": 12.6, "mean_absolute_difference_in_changes_between_members_as_percent_of_their_mean_size": 8.4}, "RPBE+D4 against r²SCAN+rVV10": {"on_each_member's_sign": {"agree": 6, "disagree": 0}, "on_each_pair's_order": {"agree": 14, "disagree": 0, "too_close_to_tell": 1}, "mean_difference": 0.11, "mean_absolute_difference_as_percent_of_the_mean_size": 9.9, "mean_absolute_difference_in_changes_between_members_as_percent_of_their_mean_size": 31.6}}}, {"quantity": "change in the ideal work of separation, in eV for each guest, when the interface is parted into two free faces, with the guest on the face of the wire", "methods_and_checks": ["r²SCAN+rVV10 relaxations, from a learned potential's search, with the other methods as single points on those structures, scaled to their own lattices. They're at 0 K, with one guest in a small periodic cell. A guest is kept to its named sort of site, in the bulk too, though it may prefer another. In our tests on 6 cases at interfaces, twice the area moved the lowest segregation energy by 0.04 eV on average (8% of the mean size, and at most 0.11 eV), and the change in the work of separation by 0.07 eV on average (8% of the mean size, and at most 0.18 eV). Harder searches on other potentials found a form over 0.05 eV lower, in the bulk or at the interface, in none of 20 random cases, and on the faces in 4 of 20. None of those tests had a compound wire or SiO2. An added guest in a conducting compound has many forms. This sort missed its lab check, of the sign of a guest's effect on adhesion. With the guest in the lowest form that counted on either face, r²SCAN (in some cases r²SCAN+rVV10) had the right sign in 12 of 13 cases where it lowers a measured adhesion, and in 6 of 11 where it raises one (3 of 11 before we found values on oxides' faces unsound, and stopped counting them). With the guest kept on the wire's face those were 9 of 13 and 9 of 11. Most of the measurements are loose, and a bare face can be far more reactive than a real one."], "members": [{"member": "H as an interstitial", "r²SCAN+rVV10": 0.0, "rev-vdW-DF2": 0.01, "RPBE+D4": -0.02}, {"member": "C as an interstitial", "note": "In r²SCAN+rVV10, on the faces, the final single point has forces of up to 0.31 eV/Å, so the form may lie somewhat lower.", "r²SCAN+rVV10": 0.05, "rev-vdW-DF2": 0.04, "RPBE+D4": 0.06}, {"member": "N as an interstitial", "r²SCAN+rVV10": 0.05, "rev-vdW-DF2": 0.04, "RPBE+D4": 0.07}, {"member": "O as an interstitial", "r²SCAN+rVV10": -0.03, "rev-vdW-DF2": -0.05, "RPBE+D4": -0.06}, {"member": "F as an interstitial", "r²SCAN+rVV10": -0.24, "rev-vdW-DF2": -0.31, "RPBE+D4": -0.42}], "agreement": {"margin": 0.05, "all methods": {"on_each_member's_sign": {"agree": 1, "disagree": 0, "too_close_to_tell": 4}, "on_each_pair's_order": {"agree": 6, "disagree": 0, "too_close_to_tell": 4}}, "rev-vdW-DF2 against r²SCAN+rVV10": {"on_each_member's_sign": {"agree": 1, "disagree": 0, "too_close_to_tell": 4}, "on_each_pair's_order": {"agree": 6, "disagree": 0, "too_close_to_tell": 4}, "mean_difference": -0.02, "mean_absolute_difference_as_percent_of_the_mean_size": 32.4, "mean_absolute_difference_in_changes_between_members_as_percent_of_their_mean_size": 25.8}, "RPBE+D4 against r²SCAN+rVV10": {"on_each_member's_sign": {"agree": 1, "disagree": 0, "too_close_to_tell": 4}, "on_each_pair's_order": {"agree": 6, "disagree": 0, "too_close_to_tell": 4}, "mean_difference": -0.04, "mean_absolute_difference_as_percent_of_the_mean_size": 70.3, "mean_absolute_difference_in_changes_between_members_as_percent_of_their_mean_size": 66.7}}}, {"quantity": "change in the ideal work of separation, in eV for each guest, when the interface is parted into two free faces, with the guest on the face of the other material", "methods_and_checks": ["r²SCAN+rVV10 relaxations, from a learned potential's search, with the other methods as single points on those structures, scaled to their own lattices. They're at 0 K, with one guest in a small periodic cell. A guest is kept to its named sort of site, in the bulk too, though it may prefer another. In our tests on 6 cases at interfaces, twice the area moved the lowest segregation energy by 0.04 eV on average (8% of the mean size, and at most 0.11 eV), and the change in the work of separation by 0.07 eV on average (8% of the mean size, and at most 0.18 eV). Harder searches on other potentials found a form over 0.05 eV lower, in the bulk or at the interface, in none of 20 random cases, and on the faces in 4 of 20. None of those tests had a compound wire or SiO2. An added guest in a conducting compound has many forms. This sort missed its lab check, of the sign of a guest's effect on adhesion. With the guest in the lowest form that counted on either face, r²SCAN (in some cases r²SCAN+rVV10) had the right sign in 12 of 13 cases where it lowers a measured adhesion, and in 6 of 11 where it raises one (3 of 11 before we found values on oxides' faces unsound, and stopped counting them). With the guest kept on the wire's face those were 9 of 13 and 9 of 11. Most of the measurements are loose, and a bare face can be far more reactive than a real one."], "members": [{"member": "H as an interstitial", "r²SCAN+rVV10": 1.98, "rev-vdW-DF2": 1.86, "RPBE+D4": 1.91}, {"member": "C as an interstitial", "note": "In r²SCAN+rVV10, on the faces, the final single point has forces of up to 0.31 eV/Å, so the form may lie somewhat lower.", "r²SCAN+rVV10": 5.63, "rev-vdW-DF2": 5.29, "RPBE+D4": 5.22}, {"member": "N as an interstitial", "r²SCAN+rVV10": 4.79, "rev-vdW-DF2": 4.62, "RPBE+D4": 4.57}, {"member": "O as an interstitial", "r²SCAN+rVV10": 4.23, "rev-vdW-DF2": 3.99, "RPBE+D4": 4.01}, {"member": "F as an interstitial", "r²SCAN+rVV10": 2.84, "rev-vdW-DF2": 2.64, "RPBE+D4": 2.56}], "agreement": {"margin": 0.05, "all methods": {"on_each_member's_sign": {"agree": 5, "disagree": 0}, "on_each_pair's_order": {"agree": 10, "disagree": 0}}, "rev-vdW-DF2 against r²SCAN+rVV10": {"on_each_member's_sign": {"agree": 5, "disagree": 0}, "on_each_pair's_order": {"agree": 10, "disagree": 0}, "mean_difference": -0.214, "mean_absolute_difference_as_percent_of_the_mean_size": 5.5, "mean_absolute_difference_in_changes_between_members_as_percent_of_their_mean_size": 5.5}, "RPBE+D4 against r²SCAN+rVV10": {"on_each_member's_sign": {"agree": 5, "disagree": 0}, "on_each_pair's_order": {"agree": 10, "disagree": 0}, "mean_difference": -0.24, "mean_absolute_difference_as_percent_of_the_mean_size": 6.2, "mean_absolute_difference_in_changes_between_members_as_percent_of_their_mean_size": 8.0}}}]}